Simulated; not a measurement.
{"step": "cyclo[C(C(CH2)(CH3))CHCHC(CH3)CHCH]* + O* → cyclo[C(C(CH)(CH3))CHCHC(CH3)CHCH]* + OH*", "face": "Ru(10-11)", "about": "Part of a network of reactions for the thermal atomic layer deposition of Ru on itself. The slab was cut from the crystal at rev-vdW-DF2's lattice (a = 2.711, c = 4.276 Å), and is 6.5 Å thick, with its lowest 50% of atoms held. In rev-vdW-DF2 its surface energy is 10% above that of the lowest face that was tried, (0001). In rev-vdW-DF2's tests of this slab with Cl, CO and an adatom, a finer k-mesh than the energies' moved an energy of adsorption by up to 0.02 eV (1.0%), a wider cell (where the site was the same) by 0.008 eV (0.4%), and more held layers by 0.09 eV (4.8%), where the percentages are of those energies' mean size.", "method": "Plane-wave PAW DFT in our DFT code. rev-vdW-DF2 made the structures and vibrations, from starts that learned potentials proposed, and r²SCAN+rVV10, optB88-vdW and RPBE are single points on those structures. optB88-vdW is close kin to rev-vdW-DF2, so their agreement shows little, and RPBE has no dispersion, so it binds large fragments too weakly. A star marks what is adsorbed. Each fragment is alone in its cell on a clean face, where a film that grows is crowded and rough. Energies are electronic, with no zero-point energy unless they say so. The slab is Ru96, with its lowest 48 atoms held, in a cell of 1.59 nm² by 25 Å, with a dipole correction. Its k-mesh is 2×2 shifted for structures and 2×2 shifted for energies, which are extrapolated from a Gaussian smearing of 0.2 eV. Each energy had a search for lower electronic states. rev-vdW-DF2's also tested for a magnet, and the other methods have spin only where it found one. Wavenumbers are with the slab held still, so by the reduced mass the stretch of a bond to one of its atoms is too low, by up to about half where that atom is much the lighter. Reactants and products are each at their lowest found, and apart, from runs that aren't among those timed here. Atoms count as bonded within 1.22 times the sum of their covalent radii plus 0.1 Å, and hollows of different stacking aren't told apart.", "search": "The learned potential PET-MAD began 18 scans and 40 guesses with the bonds half made, and refined the lowest, which it also tried at 24 other places. Another learned potential climbed from 32 copies of the lowest tops. DFT tried 4 of the lowest paths, and a lower one may exist. Moves between sites and conformers are taken to be faster than the step. One calculator jumped between all these structures, which is the likely cause of any warning on its trajectory's energy.", "known_errors": ["Against 15 barriers of small molecules on Ru, Rh, Ir and NiAl, derived from measurements (three are those of functionals that match molecular beams, one of them RPBE), the mean absolute error was 0.41 eV (46% of the mean size) in rev-vdW-DF2, 0.50 (55%) in r²SCAN+rVV10, 0.35 (39%) in optB88-vdW and 0.16 (18%) in RPBE. On average rev-vdW-DF2 put the 7 from the gas 0.56 eV (77%) too low, the 5 splittings on the surface 0.29 eV (31%) too low and the 3 recombinations 0.28 eV (22%) too high. In rev-vdW-DF2, 29 differences between them of over 0.2 eV (0.87 on average) were 58% off, and 86% had the right sign. So rev-vdW-DF2 missed our pass mark (0.2 eV and 25%, with differences under 50% off and 85% right in sign). RPBE met it. Trends between faces are barely tested. No measured case had a halogen, a precursor or a large ligand, or was on Mo or a silicide.", "A random 162 steps were searched again on PET-MAD alone, about three times as hard and from another seed. In rev-vdW-DF2 its top was over 0.1 eV lower (about 14% of a typical barrier) in 24, and that much higher in 11. Only 10 of the lower ones were converged saddles that lead to the products, and those were at most 0.5 eV lower.", "As a test of the program alone, VASP made r²SCAN+rVV10 single points on the same structures for 1099 steps of smaller fragments without spin. Its barriers differed from our DFT code's by a mean 0.004 eV (0.6% of their mean size), and by at most 0.03."], "outcome": "The top is a saddle that was converged on DFT's forces, with a negative curvature along its mode. DFT relaxations from its two sides gave the structures before and after it. Those could stop at 0.05 eV/Å, so either may be a shelf and no true minimum.", "top_above_the_reactants_eV": {"rev-vdW-DF2": 1.36, "r²SCAN+rVV10": 1.42, "optB88-vdW": 1.42, "RPBE": 1.41, "range": "0.06 eV, 4% of their mean size (0.06 eV without RPBE)"}, "reaction_energy_eV": {"rev-vdW-DF2": 0.38, "r²SCAN+rVV10": 0.36, "optB88-vdW": 0.4, "RPBE": 0.4, "range": "0.04 eV, 10% of their mean size (0.04 eV without RPBE)", "signs": "agree"}, "rates": {"about": "By transition-state theory, at kT/h over the highest in free energy of the top and the two sides, with no tunnelling, diffusion or count of equivalent paths. Where two fragments meet, a constant is per site, and is to be multiplied by both coverages. The adsorbate's atoms vibrate harmonically on a rigid slab, with imaginary modes and those under 50 cm⁻¹ raised to that, which understates the entropy of what is loosely bound.", "°C": [200, 300, 400], "forward": {"rev-vdW-DF2_zero_point_change_to_the_top_eV": -0.16, "rev-vdW-DF2_prefactor_over_the_top_at_300_°C_per_s": "8.8e+12", "log10_rate_constant_per_s": {"rev-vdW-DF2": [0.0, 2.4, 4.0], "r²SCAN+rVV10": [-0.6, 1.9, 3.6], "optB88-vdW": [-0.6, 1.8, 3.5], "RPBE": [-0.4, 2.0, 3.7], "range": [0.6, 0.6, 0.5], "range_without_RPBE": [0.6, 0.6, 0.5]}}, "backward": {"rev-vdW-DF2_zero_point_change_to_the_top_eV": -0.13, "rev-vdW-DF2_prefactor_over_the_top_at_300_°C_per_s": "3.0e+12", "log10_rate_constant_per_s": {"rev-vdW-DF2": [3.5, 5.0, 6.2], "r²SCAN+rVV10": [2.6, 4.3, 5.5], "optB88-vdW": [2.9, 4.6, 5.8], "RPBE": [3.2, 4.8, 6.0], "range": [0.9, 0.7, 0.7], "range_without_RPBE": [0.9, 0.7, 0.7]}}}, "in_rev-vdW-DF2": {"apart": {"cyclo[C(C(CH2)(CH3))CHCHC(CH3)CHCH]*": "C to 2 Ru; C to 1 Ru (×6)", "O*": "O to 3 Ru", "cyclo[C(C(CH)(CH3))CHCHC(CH3)CHCH]*": "C to 2 Ru; C to 1 Ru (×6)", "OH*": "O to 3 Ru"}, "along_the_path": {"before": {"eV_against_the_top_on_the_structures_mesh": -0.8, "parting_C1–H2_Å": 1.1, "forming_H2–O23_Å": 2.9, "bonded": "C to 1 Ru (×8); O to 2 Ru"}, "top": {"eV_against_the_top_on_the_structures_mesh": 0.0, "parting_C1–H2_Å": 1.4, "forming_H2–O23_Å": 1.37, "bonded": "C to 2 Ru; C to 1 Ru (×7); O to 2 Ru"}, "after": {"eV_against_the_top_on_the_structures_mesh": -0.73, "parting_C1–H2_Å": 2.27, "forming_H2–O23_Å": 0.98, "bonded": "C to 3 Ru; C to 1 Ru (×7); O to 2 Ru"}}, "at_the_top": {"bonds_to_the_slab_Å": {"C1–Ru(s)": [2.22, 2.23], "C4–Ru(s)": [2.36], "C9–Ru(s)": [2.13], "C10–Ru(s)": [2.32], "C12–Ru(s)": [2.27], "C14–Ru(s)": [2.22], "C19–Ru(s)": [2.25], "C21–Ru(s)": [2.22], "O23–Ru(s)": [1.98, 2.01]}, "own_bonds_Å": {"C1–H2": 1.4, "C1–C4": 1.45, "C4–C5": 1.51, "C4–C9": 1.49, "C9–C10": 1.47, "C10–C12": 1.43, "C12–C14": 1.47, "C14–C15": 1.51, "C14–C19": 1.43, "C9–C21": 1.44, "C19–C21": 1.45}, "bader_charge_e": -1.32, "bader_charges_e": {"C1": -0.47, "C4": -0.06, "C5": 0.03, "C9": -0.1, "C10": -0.11, "C12": -0.1, "C14": -0.08, "C15": 0.03, "C19": -0.1, "C21": -0.1, "O23": -0.91}, "work_function_eV": {"clean": 5.2, "with_it": 4.42}, "d_band_centre_of_the_bonded_atoms_when_clean_eV": -1.37, "largest_move_of_a_slab_atom_Å": 0.16, "wavenumbers_cm-1": "1510i 78 85 112 164 173 185 226 232 277 298 303 313 334 348 370 385 438 445 470 513 519 548 567 633 646 657 737 773 790 845 854 904 940 950 974 998 1009 1040 1058 1078 1123 1142 1200 1244 1270 1290 1324 1336 1351 1352 1371 1406 1416 1422 1429 1433 1450 2864 2894 2910 2955 2982 2987 3021 3047 3049 3067 3069", "structure_Å": "C1 0.00 0.00 1.54; H2 -1.18 0.75 1.43; H3 0.47 0.85 2.07; C4 0.33 -1.29 2.12; C5 1.40 -1.38 3.18; H6 0.93 -1.36 4.18; H7 2.12 -0.55 3.11; H8 1.98 -2.32 3.11; C9 -0.65 -2.40 2.03; C10 -2.09 -2.13 1.95; H11 -2.43 -1.12 2.22; C12 -3.03 -3.19 2.02; H13 -4.05 -2.95 2.34; C14 -2.60 -4.59 2.19; C15 -3.54 -5.51 2.93; H16 -3.53 -5.27 4.01; H17 -4.58 -5.41 2.57; H18 -3.24 -6.57 2.81; C19 -1.20 -4.85 2.19; H20 -0.85 -5.81 2.58; C21 -0.22 -3.77 2.13; H22 0.79 -4.00 2.45; O23 -1.98 1.86 1.40; Ru(s) -1.14 -0.47 -0.31; Ru(s) 1.44 -0.85 0.08; Ru(s) -0.19 -3.01 0.04; Ru(s) -2.89 -2.61 -0.17; Ru(s) -2.04 -5.16 0.12; Ru(s) -1.41 3.28 0.10; Ru(s) -3.25 1.14 0.07"}}, "notes": ["Whatever has over nine atoms other than H is in a wider cell than the rest. Each energy is taken against its own cell's clean slab."], "run_times": ["a search for a fragment's poses with the learned potential PET-MAD (118 atoms): 1,688 s on 16 vCPUs (Intel Xeon).", "a search for a step's saddles with the learned potential PET-MAD (119 atoms): 899 s on 16 vCPUs (Intel Xeon).", "rev-vdW-DF2 search for a saddle and its ends in our DFT code, with the learned potential PET-MAD choosing the steps, 2 runs (119 atoms): 1,974 to 3,826 s each on 16 vCPUs (AMD EPYC, Intel Xeon).", "rev-vdW-DF2 relaxation of a slab in our DFT code (96 atoms): 107 s on 16 vCPUs (Intel Xeon).", "rev-vdW-DF2 single point on a slab in our DFT code, with a search for lower electronic states, 3 runs (96 to 119 atoms): 45 to 930 s each on 16 vCPUs (AMD EPYC, Intel Xeon).", "r²SCAN+rVV10 single point on a slab in our DFT code, with a search for lower electronic states, 2 runs (96 to 119 atoms): 422 to 532 s each on 16 vCPUs (Intel Xeon).", "optB88-vdW single point on a slab in our DFT code, with a search for lower electronic states, 2 runs (96 to 119 atoms): 58 to 81 s each on 16 vCPUs (AMD EPYC).", "RPBE single point on a slab in our DFT code, with a search for lower electronic states, 2 runs (96 to 119 atoms): 39 to 68 s each on 16 vCPUs (AMD EPYC).", "searches for saddles and their ends with a learned potential, and not DFT (119 atoms): 14 s on one shared H100.", "rev-vdW-DF2 force constants of an adsorbate by finite differences in our DFT code, 4 runs (119 atoms): 1,407 to 2,407 s each on 16 vCPUs (AMD EPYC, Intel Xeon)."]}